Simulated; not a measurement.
{"formula": "Sr2Au4GaSi3", "space_group": "P-4m2", "property": "Mössbauer parameters", "of": {"nucleus": "197Au"}, "method": {"name": "r²SCAN", "program": "dft", "known_error": "Those of linear gold(I) were 11 to 38% too small, and those of square-planar gold(III) up to 1.9 mm/s off, most of all where the measured one is near zero."}, "notes": ["Spin–orbit coupling is left out, which can move the gradients at and beside Au. In our tests it moved some heavy elements' by next to nothing, and Bi's in Bi₂Se₃ by over half.", "The line was fitted to shifts from −1.47 to +2.45 mm/s, so one outside that range may be further off."], "caution": "Some of these results are doubtful; see the notes after them.", "values": {"sites": {"Au1": {"isomer_shift_mm_per_s": null, "quadrupole_splitting_mm_per_s": -0.58, "Vzz_1e21_V_per_m2": -5.43, "asymmetry": 0, "Vzz_axis": "along c"}, "Au2": {"isomer_shift_mm_per_s": null, "quadrupole_splitting_mm_per_s": -0.49, "Vzz_1e21_V_per_m2": -4.59, "asymmetry": 0, "Vzz_axis": "along c"}, "Au3": {"isomer_shift_mm_per_s": null, "quadrupole_splitting_mm_per_s": 0.8, "Vzz_1e21_V_per_m2": 6.88, "asymmetry": 0.77, "Vzz_axis": "at right angles to c"}}}, "structure": {"cell": {"a": 4.402, "c": 10.432}, "sites": [["Sr", "2g", 0, 0.5, 0.2477], ["Au", "1a", 0, 0, 0], ["Au", "1b", 0.5, 0.5, 0], ["Au", "2g", 0, 0.5, 0.6322], ["Ga", "1c", 0.5, 0.5, 0.5], ["Si", "1d", 0, 0, 0.5], ["Si", "2g", 0, 0.5, 0.8707]], "relaxed_in": "r²SCAN", "starting_structure": "a calculated one from the Alexandria database"}, "ground_state": {"method": "r²SCAN", "program": "dft", "energy_above_hull_meV_per_atom": 13, "magnetic_order": "none"}, "notes_on_the_results": {"notes": ["The parameters are for atoms at rest. Velocities are for the γ ray of 77.3 keV. The splitting has the sign of eQVzz, for the ground level's tabulated quadrupole moment Q of +547 mb (Stone, IAEA, INDC(NDS)-0833, 2021). A site's number counts its element's sites in the structure's order.", "At Au1 the isomer shift comes out as +2.82 mm/s.", "At Au1, a coarser mesh of k-points changes the quadrupole splitting by 0.04 mm/s.", "At Au2 the isomer shift comes out as +2.83 mm/s.", "At Au2, a coarser mesh of k-points changes the quadrupole splitting by 0.03 mm/s.", "At Au3 the isomer shift comes out as +4.46 mm/s.", "At Au3, a coarser mesh of k-points changes the quadrupole splitting by 0.06 mm/s.", "By Löwdin's projections in the DFT code, Au1's d orbitals hold 9.57 electrons, and dxy + dx²−y² − (dxz + dyz)/2 − dz² is +0.02, with z along the axis of Vzz; Au2's d orbitals hold 9.57 electrons, and dxy + dx²−y² − (dxz + dyz)/2 − dz² is +0.01, with z along the axis of Vzz; Au3's d orbitals hold 9.51 electrons, and dxy + dx²−y² − (dxz + dyz)/2 − dz² is 0.00, with z along the axis of Vzz. These counts move charge from anions to cations, so they compare only between sites with like neighbours, and to about 0.03 electron. A positive imbalance makes Vzz more positive, but uneven p orbitals, which aren't counted, often outweigh it.", "The isomer shift is against a source in Pt, from the density at the nucleus by a straight line that is fitted to the measured shifts of 12 sites. It misses those by nearly a fifth of their range, so the shift isn't given as a value."]}, "run_times": {"this_property": ["r²SCAN single point with electric field gradients (10 atoms, 1,960 k-points): 3.0 min on 4 vCPUs (Intel Xeon).", "r²SCAN single point with electric field gradients on a coarser k-mesh as a check (10 atoms, 968 k-points): 59 s on 4 vCPUs (Intel Xeon).", "r²SCAN single point (10 atoms, 432 k-points): 38 s on 4 vCPUs (AMD EPYC).", "Together these used 18 vCPU-minutes."]}}